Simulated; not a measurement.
{"formula": "CaZn2Al2", "space_group": "I4/mmm", "property": "relaxed structure and formation energy", "method": {"name": "r²SCAN", "program": "dft", "known_error": "On alloys and other crystals with few anions or none in our tests, it missed measured formation enthalpies by 0.05 eV per atom and volumes by 1.5% on average."}, "notes": ["A learned potential took the relaxation's first steps, and DFT finished it. No distortion of lower symmetry was looked for, except any that an order of spins or orbitals brings, so the crystal may be unstable against one.", "The hull is built from a list of measured and predicted phases of these elements, in the same method. Most of those were relaxed by a learned potential and then loosely by DFT, which in a few left the potential's cell as it was.", "The states at the Fermi level are averaged over about 0.1 eV.", "The formation energy is relative to fcc Ca, hcp Zn and fcc Al.", "Our list of phases has no other structure of this formula, so none was compared."], "structure": {"cell": {"a": 4.11, "c": 11.241}, "sites": [["Ca", "2a", 0, 0, 0], ["Zn", "4e", 0, 0, 0.3907], ["Al", "4d", 0, 0.5, 0.25]], "relaxed_in": "r²SCAN", "before_relaxation": {"source": "a calculated one from the Materials Project", "space_group": "I4/mmm", "cell": {"a": 4.081, "c": 11.393}, "sites": [["Ca", "2a", 0, 0, 0], ["Zn", "4e", 0, 0, 0.3919], ["Al", "4d", 0, 0.5, 0.25]]}}, "values": {"formation_energy_eV_per_atom": -0.338, "energy_above_hull_meV_per_atom": 0, "cohesive_energy_eV_per_atom": 2.78, "band_gap_eV": 0.0, "states_at_fermi_level_per_eV_per_atom": 0.34, "unenhanced_sommerfeld_coefficient_mJ_per_K2_per_mol_of_atoms": 0.8, "density_g_per_cm3": 3.93, "volume_Å3_per_atom": 18.99, "magnetic_order": "none", "dimensions_of_bonding": 3, "is_polar": false, "nearest_neighbours_Å": {"Zn–Zn": 2.46, "Zn–Al": 2.59, "Ca–Zn": 3.16}, "neighbours": {"Ca": "8 Zn at 3.16 Å and 8 Al at 3.48 Å", "Zn": "1 Zn at 2.46 Å, 4 Al at 2.59 Å and 4 Ca at 3.16 Å", "Al": "4 Zn at 2.59 Å, 4 Al at 2.91 Å and 4 Ca at 3.48 Å [distorted cuboctahedron]"}, "lowest_mixture_of_other_formulas": [{"formula": "CaZnAl3", "space_group": "I4mm", "share_of_atoms": 0.625, "formation_energy_eV_per_atom": -0.314, "structure_is_from": "OQMD"}, {"formula": "CaZn5", "space_group": "P6/mmm", "share_of_atoms": 0.3, "formation_energy_eV_per_atom": -0.263, "structure_is_from": "the Materials Project"}, {"formula": "CaZnAl", "space_group": "Imm2", "share_of_atoms": 0.075, "formation_energy_eV_per_atom": -0.342, "structure_is_by_analogy": true}], "energy_above_that_mixture_meV_per_atom": -37}, "notes_on_the_results": {"notes": ["The relaxed crystal is itself among the listed phases, one from the Materials Project, and the Materials Project or the COD lists a sample in its space group.", "No lower state came from starting with parallel spins."]}, "run_times": {"relaxation_and_ground_state": ["r²SCAN single point, 5 runs (5 atoms): from 2 s (400 k-points, light settings) to 8 s (400 k-points, spin-polarised, light settings) on 4 vCPUs, summing to 27 s.", "r²SCAN relaxation (5 atoms, 400 k-points, 5 steps): 19 s on 4 vCPUs (Intel Xeon).", "r²SCAN single point with band energies (5 atoms, 512 k-points, bands at 187 k-points): 6 s on 4 vCPUs (AMD EPYC).", "Together these used 3.5 vCPU-minutes."]}}